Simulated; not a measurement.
{"series": "A molecule breaks one of a surface atom's bonds (the etchant: HX; the proton's relay: H₂O; the surface: β-Si₃N₄(0001) with 6.0 X and 6.0 NH per nm²; the site: 1; the bond: to *N (a back bond); the atom's end groups: X₂; the atom's bonds to the solid: 2; the earlier steps: 1 × HX)", "what_changes": "the halogen X", "about": "These values are gathered from the members' own records, and the series may have further members that aren't given here. A pair of members is compared in the methods that have both. The methods disagree on it if two put it in opposite orders, each by more than any stated margin, and it's otherwise too close to tell if one is within that margin. Signs are counted likewise. A percentage is null where the mean size is within the margin. Agreement between methods doesn't show that they're right.", "quantities": [{"quantity": "the barrier from the lowest earlier minimum on the surface to the saddle, in eV"}, {"quantity": "the largest rise on the whole way from the reactants to the products, any desorption included, in eV"}, {"quantity": "the saddle's energy from the gas, in eV"}, {"quantity": "the adsorption energy, in eV", "methods_and_checks": ["Plane-wave PAW DFT on slabs in VASP 6.6.1, with no zero-point terms. A learned potential proposed the structures, r²SCAN+rVV10 converged them, and any other method is a single point on those. Where 17 saddles from the same search were set against experiments, mostly for small molecules on silicon and metals, r²SCAN+rVV10's energy from the gas was off by 0.38 eV on average (70% of their mean size), and too low in 16. Against seven measured activation energies of eliminations from silanes, halodisilanes and germanes in the gas, r²SCAN+rVV10 with zero-point terms was off by 0.18 eV on average (8%), and missed our mark on the changes between like reactions (0.28 eV off, or about 100% of their mean size). On those molecules ωB97M-V (7%) and CCSD(T) (5%) met our marks. The highest step of one atom's removal didn't predict the measured activation energies of eight whole etches of Si and SiO₂, and missed our mark. Three of those, all by halogens or their atoms, had a stage for which no path to a stable product was found, and the other five were off by 0.8 eV on average (about 80%). These checks, and any counts of repeated searches, are from calculations in our DFT code, another code. The quickest 26 of 28 steps that were searched afresh in both codes had the same sort of outcome, though in one a search found only a part of the path. Their r²SCAN+rVV10 barriers and other energies differed by a mean 0.018 eV (under 2%), and by at most 0.05 eV but for two reaction energies (0.13 and 0.28 eV), whose searches probably found different products. The other 2 weren't compared. RPBE has no dispersion term, so can put a state that dispersion binds, as it does a large adsorbed molecule, far too high. The methods' agreement is therefore also counted without it. A value “on a cluster” is a hybrid's on the slab, corrected to the named method on a cluster that is cut from it, and so isn't independent of that hybrid's."], "agreement": {"margin": 0.03, "all methods but RPBE and ωB97M-V on a cluster": {"on_each_pair's_order": {"agree": 1, "disagree": 0}}, "all methods": {"on_each_pair's_order": {"agree": 1, "disagree": 0}}, "HSE06-D3(BJ) against r²SCAN+rVV10": {"on_each_pair's_order": {"agree": 1, "disagree": 0}, "mean_difference": 0.17, "mean_absolute_difference_as_percent_of_the_mean_size": 16.4}, "rev-vdW-DF2 against r²SCAN+rVV10": {"on_each_pair's_order": {"agree": 1, "disagree": 0}, "mean_difference": 0.14, "mean_absolute_difference_as_percent_of_the_mean_size": 13.5}, "RPBE against r²SCAN+rVV10": {"on_each_pair's_order": {"agree": 1, "disagree": 0}, "mean_difference": 0.985, "mean_absolute_difference_as_percent_of_the_mean_size": 95.2}, "ωB97M-V on a cluster against r²SCAN+rVV10": {"on_each_pair's_order": {"agree": 1, "disagree": 0}, "mean_difference": 0.2, "mean_absolute_difference_as_percent_of_the_mean_size": 19.3}}}, {"quantity": "the reaction energy, in eV", "methods_and_checks": ["Plane-wave PAW DFT on slabs in VASP 6.6.1, with no zero-point terms. A learned potential proposed the structures, r²SCAN+rVV10 converged them, and any other method is a single point on those. Where 17 saddles from the same search were set against experiments, mostly for small molecules on silicon and metals, r²SCAN+rVV10's energy from the gas was off by 0.38 eV on average (70% of their mean size), and too low in 16. Against seven measured activation energies of eliminations from silanes, halodisilanes and germanes in the gas, r²SCAN+rVV10 with zero-point terms was off by 0.18 eV on average (8%), and missed our mark on the changes between like reactions (0.28 eV off, or about 100% of their mean size). On those molecules ωB97M-V (7%) and CCSD(T) (5%) met our marks. The highest step of one atom's removal didn't predict the measured activation energies of eight whole etches of Si and SiO₂, and missed our mark. Three of those, all by halogens or their atoms, had a stage for which no path to a stable product was found, and the other five were off by 0.8 eV on average (about 80%). These checks, and any counts of repeated searches, are from calculations in our DFT code, another code. The quickest 26 of 28 steps that were searched afresh in both codes had the same sort of outcome, though in one a search found only a part of the path. Their r²SCAN+rVV10 barriers and other energies differed by a mean 0.018 eV (under 2%), and by at most 0.05 eV but for two reaction energies (0.13 and 0.28 eV), whose searches probably found different products. The other 2 weren't compared. RPBE has no dispersion term, so can put a state that dispersion binds, as it does a large adsorbed molecule, far too high. The methods' agreement is therefore also counted without it. A value “on a cluster” is a hybrid's on the slab, corrected to the named method on a cluster that is cut from it, and so isn't independent of that hybrid's."], "agreement": {"margin": 0.03, "all methods but RPBE and ωB97M-V on a cluster": {"on_each_pair's_order": {"agree": 1, "disagree": 0}}, "all methods": {"on_each_pair's_order": {"agree": 1, "disagree": 0}}, "HSE06-D3(BJ) against r²SCAN+rVV10": {"on_each_pair's_order": {"agree": 1, "disagree": 0}, "mean_difference": 0.215, "mean_absolute_difference_as_percent_of_the_mean_size": 13.7}, "rev-vdW-DF2 against r²SCAN+rVV10": {"on_each_pair's_order": {"agree": 1, "disagree": 0}, "mean_difference": 0.18, "mean_absolute_difference_as_percent_of_the_mean_size": 11.5}, "RPBE against r²SCAN+rVV10": {"on_each_pair's_order": {"agree": 1, "disagree": 0}, "mean_difference": 0.09, "mean_absolute_difference_as_percent_of_the_mean_size": 5.8}, "ωB97M-V on a cluster against r²SCAN+rVV10": {"on_each_pair's_order": {"agree": 1, "disagree": 0}, "mean_difference": 0.165, "mean_absolute_difference_as_percent_of_the_mean_size": 10.5}}}]}